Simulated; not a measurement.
{"material": "amorphous Sb₃₁Ge₇Se₆₂", "nominal_atomic_percent": {"Ge": 7.0, "Sb": 31.0, "Se": 62.0}, "how_its_cells_were_made": "A learned potential (a NEP) cooled 6 melts of about 100 atoms (starting temperature 1200 K) at 0.7 K/ps, under 0.3 GPa, and another, PET-MAD, annealed them. VASP, in r²SCAN+rVV10 without spin, then relaxed each glass's atoms and volume at 0 K. The melts were cooled under a load, which was chosen to bring six trial glasses near their measured densities. So fast a quench leaves more disorder than a real glass has, and the composition may really crystallise or unmix.", "cell": "Number 5 of 6. One cell's values scatter about the glass's.", "atoms_in_the_cell": {"Ge": 7, "Sb": 30, "Se": 60}, "structure": {"method": "A learned potential's quench, last relaxed in r²SCAN+rVV10 by our DFT code.", "cubic_cell_side_angstrom": 14.297, "positions_angstrom": {"Ge": [[0.67, 13.62, 4.54], [10.0, 4.66, 4.66], [13.05, 4.26, 6.9], [4.18, 1.68, 14.15], [4.27, 10.28, 11.43], [8.06, 14.28, 10.61], [0.77, 4.13, 9.83]], "Sb": [[7.74, 4.38, 11.09], [1.54, 9.53, 0.63], [11.64, 13.41, 11.86], [4.49, 6.73, 10.65], [13.83, 6.6, 4.26], [12.95, 7.57, 1.03], [11.21, 9.4, 8.04], [3.42, 5.45, 7.34], [13.2, 12.83, 8.24], [14.14, 10.65, 11.75], [7.79, 1.25, 0.0], [4.7, 4.35, 1.91], [7.11, 2.93, 4.95], [0.62, 3.16, 13.07], [3.78, 9.43, 7.86], [7.33, 13.43, 6.67], [7.89, 9.99, 5.37], [8.5, 7.34, 0.82], [8.92, 7.93, 10.99], [3.47, 7.73, 4.05], [12.8, 13.65, 1.75], [4.08, 0.89, 4.73], [9.66, 2.96, 7.8], [5.45, 9.87, 1.21], [2.14, 13.89, 7.59], [9.25, 10.98, 1.23], [11.12, 2.55, 1.16], [13.9, 10.44, 5.22], [11.52, 4.97, 11.7], [4.54, 13.74, 10.84]], "Se": [[12.93, 1.74, 2.8], [3.63, 10.17, 3.19], [10.95, 7.41, 12.51], [2.32, 12.22, 5.57], [8.67, 8.98, 7.7], [5.8, 11.33, 6.25], [9.97, 8.77, 2.44], [7.86, 5.48, 5.23], [2.81, 0.81, 12.44], [8.8, 13.49, 12.79], [0.1, 8.08, 13.23], [7.07, 2.41, 7.55], [5.68, 9.05, 9.76], [1.13, 1.28, 5.85], [9.53, 3.78, 12.89], [6.6, 0.36, 4.19], [2.41, 7.38, 9.0], [7.18, 12.48, 9.42], [11.58, 9.3, 5.47], [12.81, 0.64, 13.72], [4.55, 0.52, 7.32], [2.42, 3.18, 8.48], [1.33, 11.74, 13.57], [13.68, 5.7, 8.71], [10.83, 5.02, 2.52], [9.28, 12.16, 5.36], [8.0, 9.52, 13.7], [14.16, 13.16, 10.75], [12.91, 4.66, 13.94], [1.09, 13.36, 2.24], [2.63, 11.07, 9.95], [12.75, 12.91, 5.0], [5.31, 12.0, 12.63], [5.12, 7.76, 6.05], [14.23, 10.47, 7.91], [13.55, 9.9, 2.07], [9.42, 0.58, 1.92], [7.07, 11.49, 2.51], [5.63, 14.3, 0.7], [0.3, 4.29, 5.09], [0.81, 6.34, 2.04], [1.37, 7.97, 5.64], [13.75, 2.43, 10.85], [4.49, 3.5, 5.0], [3.7, 8.57, 12.9], [9.97, 1.12, 9.71], [2.95, 2.38, 1.78], [9.29, 5.77, 9.51], [1.69, 5.17, 11.73], [12.42, 2.13, 7.55], [10.82, 11.93, 8.71], [7.08, 3.36, 2.22], [5.12, 3.81, 13.6], [11.81, 11.09, 12.94], [9.82, 2.29, 5.09], [11.24, 5.72, 6.39], [6.2, 7.54, 2.09], [6.98, 6.61, 12.29], [5.64, 5.38, 8.66], [6.24, 1.41, 11.17]]}}, "density": {"method": "The volume that VASP's r²SCAN+rVV10 gave after the learned potential's quench.", "known_error": "It was about 4% under the measured density in 32 chalcogenide glasses and films.", "g_per_cm3": 5.06}, "thermal_conductivity": {"method": "Calculated by the harmonic theory of Allen and Feldman, in r²SCAN+rVV10 without spin, by our plane-wave PAW DFT code. That relaxed the cell's atoms again at its volume, to 0.003 eV/Å, and found its force constants by perturbation theory, at 300 eV and Γ. They were interpolated to 4×4×4 wavevectors. The long-ranged forces of the Born charges are left out in this cell, where the filled and empty levels at that k-point, which may be a defect's, lie within 0.5 eV, and the levels there are smeared by 0.05 eV. A mode's diffusivity sums its couplings to the others by the heat flux, and we gave that sum's delta function a Gaussian's standard deviation of 0.37 meV, which is four spacings of the lower half of the modes. The modes have Bose–Einstein statistics, and the structure is frozen at every temperature. Anharmonicity, the long free paths of sound waves, any electrons' heat and a film's interfaces are left out.", "known_error": "It usually reads low, and it failed its check on changes. For about 35 chalcogenide glasses and films at room temperature, it gave a median of about 0.75 of the measured value, and 0.6 to 1.15 for eight in ten. Most bulk selenides read about 0.7, as did Ge₂Sb₂Te₅, the best-measured film, while one laboratory's films and two Te-rich glasses mostly read high. It followed the changes among bulk Ge–Ga–Se glasses, but among like tellurides it did worse than assuming none. Other temperatures are unchecked, and many such glasses soften or crystallise below 600 K.", "at_300_k_w_per_m_k": 0.154, "along_x_y_and_z_at_300_k_w_per_m_k": [0.158, 0.133, 0.172], "by_temperature_w_per_m_k": {"100 K": 0.139, "150 K": 0.148, "200 K": 0.152, "250 K": 0.153, "300 K": 0.154, "400 K": 0.155, "500 K": 0.156, "600 K": 0.156}}, "run_times": ["r²SCAN+rVV10 relaxation, perturbation theory and Allen–Feldman sums in our DFT code (97 atoms): 895 s on 16 vCPUs (AMD EPYC)."]}